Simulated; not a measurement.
{"formula": "Ca6Ge2O", "space_group": "Fm-3m", "property": "elastic stiffness", "method": {"name": "r²SCAN, from the stresses under strains of about 1% with the atoms relaxed, at 0 K", "program": "dft", "known_error": "In our tests of r²SCAN on semiconductors and insulators without moments, the bulk modulus was typically 6% from the measured one (167 crystals), and the shear modulus 4%, mostly too high (57)."}, "notes": ["The constants are the independent ones, in Voigt's notation.", "The first three moduli are a polycrystal's, as Hill's means of Reuss's and Voigt's bounds, and they give the sound speeds and the Debye temperature. The hydrostatic bulk modulus is a single crystal's, in the limit of zero pressure. The minimum conductivity is Cahill's estimate of what vibrations alone would carry in the same solid fully disordered, at high temperature, and isn't the crystal's.", "An elastically stable crystal can still have unstable vibrations."], "values": {"bulk_modulus_GPa": 46.1, "shear_modulus_GPa": 42.2, "young_modulus_GPa": 97.0, "poisson_ratio": 0.15, "elastically_stable": true, "elastic_constants_GPa": {"C11": 98.0, "C12": 20.2, "C44": 44.5}, "density_g_per_cm3": 3.05, "hydrostatic_bulk_modulus_GPa": 46.1, "bulk_modulus_bounds_GPa": [46.1, 46.1], "shear_modulus_bounds_GPa": [42.1, 42.3], "universal_anisotropy_index": 0.02, "bulk_over_shear_modulus": 1.09, "young_moduli_along_x_y_z_GPa": [91.1, 91.1, 91.1], "linear_compressibilities_along_x_y_z_per_TPa": [7.23, 7.23, 7.23], "longitudinal_sound_speed_km_per_s": 5.79, "transverse_sound_speed_km_per_s": 3.72, "mean_sound_speed_km_per_s": 4.08, "debye_temperature_K": 420, "minimum_lattice_thermal_conductivity_W_per_m_K": 0.88}, "structure": {"cell": {"a": 9.562}, "sites": [["Ca", "24e", 0.2461, 0, 0], ["Ge", "8c", 0.25, 0.25, 0.25], ["O", "4a", 0, 0, 0]], "relaxed_in": "r²SCAN", "starting_structure": "a calculated one from the Materials Project"}, "ground_state": {"method": "r²SCAN", "program": "dft", "energy_above_hull_meV_per_atom": 90, "magnetic_order": "none"}, "notes_on_the_results": {"notes": ["The remaining notes are on the crystal's structure and ground state.", "Another structure of this formula, one from Alexandria in space group P2_1/c, lies 25 meV per atom below the crystal.", "At its size, the gap in r²SCAN is typically 20 to 40% too narrow, by our tests, and can be under half the real one."]}, "run_times": {"this_property": ["r²SCAN relaxation in a fixed cell for the elastic constants, 2 runs (9 atoms, 6×6×6 k-mesh, 3 steps): 9 s each on 16 vCPUs (AMD EPYC)."]}}